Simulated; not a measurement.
{"material": "amorphous SiO₂/largely crystalline HfO₂ with an oxide layer of 75% Sn and 25% Sc", "family": "dipole layers between amorphous silica and largely crystalline hafnia", "design": {"dopant": "Sc", "codopant": "Sn", "share": 75}, "added_cations_1e14_per_cm2": {"Sc": 1.81, "Sn": 5.44}, "method": "Learned potentials made this structure. NEP89 quenched the two films, and PET-MAD relaxed them, and then, with every mass set to 25 u, melted the middle of the stack at 5000 K, held it at 3200 K for 4.5 ps, cooled it to 1400 K in 9 ps and then to 100 K, and relaxed it. r²SCAN at 500 eV (PAW, Γ point, dipole correction) then relaxed it for up to 12 steps, towards 0.12 eV/Å. Atoms tagged 0 stayed where the potentials put them, and those tagged 2 moved as one body. The undoped stacks' and crystalline oxides' values were calculated beforehand in the DFT code, with the same PAW files. A threshold shift is the vacuum step of a blank, which is the same stack with a layer of HfO₂, less this stack's.", "check_against_measurements": "This method missed its check: for six elements, differences between mean shifts were 0.32 V off, where 0.25 was allowed and predicting no change gives 0.44. That supports a large change's direction, and not its size. The other quantities are unchecked. Measured with Sc alone, in other stacks: −0.05 V for a whole film of its oxide, with fixed charge taken out (Adachi et al., ECS Transactions 11(4), 157, 2007). No measured shift was compared for Sn.", "limits": "There is no silicon channel, gate metal or fixed charge, and the layer was put at the interface by hand. The potentials have no explicit long-range electrostatics. PET-MAD's energies favour large dipoles more than r²SCAN's do, so it probably exaggerates differences between layers. The slab's free faces can set its gap. The melt's height is fixed by an assumed volume for each oxide, which the added thickness mostly repeats.", "note": "This is one small glass. Its step scatters from glass to glass by 0.6 to 1.2 V, depending on the layer, so only the mean of many is a prediction. A state's shares are as the DFT code divides it among the atoms, and another division would give other shares.", "zero_of_the_shifts": "The blank only adds HfO₂ to HfO₂, which should shift nothing, yet its vacuum step lies 0.26 ± 0.05 V from that of the stack with no layer, for an unknown cause. So the zero of these shifts is unsure by about that much, and those from the blank were mostly more negative than the measured ones. This layer's mean shift is negative from the blank and positive from the stack with no layer, so the calculation doesn't show which way it moves a threshold.", "threshold_shift_of_all_cells_V": {"mean": -0.063, "standard_error": 0.071, "cells": 120, "mean_from_the_stack_with_no_layer": 0.221}, "r2SCAN": {"vacuum_step_hafnia_less_silica_eV": -1.339, "slab_gap_eV": 2.339, "highest_filled_state_shares": {"O": 0.94, "Si": 0.0, "Hf": 0.03, "Sn": 0.01, "Sc": 0.02}, "lowest_empty_state_shares": {"O": 0.54, "Si": 0.02, "Hf": 0.02, "Sn": 0.42, "Sc": 0.01}, "threshold_shift_V": -0.123, "largest_force_left_eV_per_angstrom": 0.545, "dopants": {"Sc": {"effective_coordination_number": 4.02, "oxygen_bond_angstrom": 2.021, "share_of_its_oxygens_on_Si": 0.12, "share_of_its_oxygens_on_Hf": 0.62}, "Sn": {"effective_coordination_number": 4.7, "oxygen_bond_angstrom": 2.01, "share_of_its_oxygens_on_Si": 0.65, "share_of_its_oxygens_on_Hf": 0.22}}, "Si_O_Si_bridges": 40, "oxygens_on_one_Si": 16, "O_O_bonds": 0}, "structure_from_the_learned_potentials": {"cell_angstrom": [10.5, 10.5, 29.0], "elements": "O Si O O O O O O O O O O O Si Si Si O O Si Si O O O O Si Si O Si Si O Si O Si O O O O Si O Si Si O O O Si O O O O O Si O O O O O O O Si O Si O Si O O Si Si Si Si O O O Hf O O Hf Hf O O O O O O O O O O O O Hf O O O Hf O Hf O O O O O O Hf O Hf O O Hf Hf Hf O O Hf O O O Hf Hf O O O O Hf O Hf Hf O Hf O Hf O Hf O O Hf Hf O O O Hf O O O Hf O O O O O O O O Sn Sc Sc Sn O Sn O O Sn O Sn Sn O O O", "tags": "01100111000100001100110111110001100100111000001010010110000111100011001111121122222111212221111211212221112211212222112211212122112221122211121211111111111111111111111", "positions_angstrom": [[9.02, 7.674, 6.013], [4.871, 9.868, 16.662], [9.606, 7.79, 14.535], [6.569, 7.898, 8.623], [5.704, 0.952, 7.665], [0.397, 5.734, 15.307], [6.498, 6.615, 12.822], [2.509, 1.752, 9.632], [7.184, 9.766, 6.076], [5.627, 4.313, 5.447], [6.888, 3.154, 7.332], [1.246, 3.212, 11.258], [9.786, 10.264, 5.973], [10.114, 6.482, 6.351], [3.222, 9.884, 6.294], [6.782, 3.162, 5.704], [2.005, 0.773, 12.031], [1.798, 7.333, 13.616], [4.653, 4.762, 6.713], [9.652, 3.538, 5.988], [5.625, 6.08, 10.341], [1.814, 9.506, 9.688], [3.261, 10.345, 7.846], [5.722, 2.607, 9.762], [5.384, 5.82, 11.926], [2.602, 8.084, 9.546], [1.086, 8.087, 16.109], [1.308, 0.62, 13.495], [9.175, 4.836, 8.61], [6.327, 1.685, 5.213], [5.993, 0.391, 6.141], [6.63, 10.011, 9.786], [0.675, 7.252, 14.791], [0.166, 2.249, 5.846], [3.303, 5.57, 6.288], [9.535, 3.802, 12.673], [5.41, 5.811, 7.679], [2.508, 6.942, 6.706], [4.193, 8.497, 9.563], [5.21, 1.795, 11.074], [7.687, 8.877, 9.286], [2.224, 7.022, 8.298], [3.272, 8.268, 6.213], [9.987, 6.098, 7.943], [8.67, 9.215, 6.504], [1.891, 0.118, 5.672], [8.341, 8.25, 10.651], [4.352, 3.371, 7.55], [4.448, 0.456, 10.566], [10.084, 5.055, 5.541], [0.534, 0.724, 6.376], [9.812, 4.515, 10.085], [1.067, 7.062, 5.994], [3.842, 2.597, 11.765], [5.698, 4.292, 12.378], [8.748, 9.251, 8.125], [8.274, 3.358, 5.132], [9.363, 3.619, 7.571], [5.638, 2.512, 8.138], [8.777, 1.19, 18.167], [5.158, 9.523, 10.368], [3.774, 5.955, 12.374], [0.05, 4.271, 11.531], [4.597, 10.316, 5.573], [0.81, 0.624, 8.005], [6.348, 6.304, 8.879], [2.324, 2.081, 11.195], [2.205, 6.518, 12.259], [2.168, 0.381, 8.895], [7.698, 5.417, 8.874], [5.449, 8.91, 11.83], [0.959, 5.516, 12.069], [0.28, 7.702, 18.512], [0.798, 2.081, 13.963], [7.165, 8.924, 20.138], [1.995, 0.791, 23.435], [1.884, 0.01, 19.811], [0.288, 6.215, 19.941], [3.744, 7.19, 23.867], [3.744, 9.997, 23.808], [7.242, 9.998, 23.815], [7.246, 1.94, 23.866], [3.744, 4.747, 23.813], [3.792, 8.618, 16.493], [7.246, 0.994, 20.168], [3.708, 6.165, 20.014], [8.984, 4.794, 21.859], [5.372, 2.316, 14.798], [8.993, 7.515, 22.052], [8.993, 0.793, 23.438], [5.493, 10.042, 21.854], [9.269, 6.353, 17.901], [8.829, 3.702, 18.255], [5.552, 10.346, 19.795], [1.884, 9.193, 18.272], [1.994, 6.042, 23.44], [3.036, 4.231, 14.733], [5.395, 6.646, 18.264], [8.983, 10.042, 21.854], [5.516, 3.734, 18.285], [7.242, 4.749, 23.821], [5.493, 4.793, 21.858], [5.495, 0.792, 23.439], [7.724, 9.671, 13.633], [5.502, 5.134, 19.714], [3.838, 8.884, 20.115], [3.744, 1.938, 23.865], [0.245, 3.378, 22.34], [10.467, 2.325, 18.294], [2.064, 5.022, 19.681], [1.992, 4.789, 21.857], [7.232, 3.719, 20.277], [3.746, 8.627, 22.337], [1.995, 2.263, 22.048], [5.494, 7.514, 22.054], [1.992, 10.038, 21.852], [3.705, 7.66, 18.5], [9.071, 5.078, 19.682], [0.242, 9.997, 23.805], [0.245, 7.19, 23.865], [3.724, 0.543, 16.916], [0.081, 0.93, 19.947], [0.245, 8.626, 22.336], [0.249, 8.9, 20.202], [7.244, 3.383, 22.342], [8.906, 10.264, 19.729], [7.246, 7.191, 23.868], [3.745, 3.378, 22.339], [0.322, 3.641, 19.951], [7.204, 2.462, 18.712], [0.246, 1.938, 23.864], [8.993, 6.044, 23.443], [5.496, 2.265, 22.054], [7.356, 6.172, 19.703], [7.286, 7.637, 18.224], [5.495, 6.043, 23.443], [8.994, 2.266, 22.051], [0.243, 4.748, 23.811], [8.471, 1.299, 14.772], [3.817, 2.33, 18.481], [3.697, 3.595, 20.193], [1.994, 7.512, 22.05], [3.749, 0.926, 19.974], [7.244, 8.632, 22.34], [8.317, 4.27, 15.244], [5.622, 1.272, 18.27], [2.439, 0.014, 14.476], [6.256, 1.464, 12.234], [1.869, 1.504, 18.34], [2.021, 6.533, 18.123], [5.656, 9.234, 18.007], [7.334, 7.278, 16.328], [7.252, 8.321, 12.306], [1.763, 4.471, 16.179], [8.751, 6.045, 15.866], [4.435, 3.549, 13.657], [5.926, 10.142, 15.504], [2.04, 9.905, 16.317], [0.094, 0.075, 16.287], [0.297, 3.138, 16.384], [9.425, 9.881, 14.829], [9.018, 8.87, 18.252], [6.586, 0.912, 14.148], [9.659, 3.036, 14.569], [0.075, 10.1, 13.274], [2.229, 7.379, 10.923], [2.529, 3.971, 17.947]]}, "structure_after_r2SCAN": {"cell_angstrom": [10.5, 10.5, 29.0], "elements": "O Si O O O O O O O O O O O Si Si Si O O Si Si O O O O Si Si O Si Si O Si O Si O O O O Si O Si Si O O O Si O O O O O Si O O O O O O O Si O Si O Si O O Si Si Si Si O O O Hf O O Hf Hf O O O O O O O O O O O O Hf O O O Hf O Hf O O O O O O Hf O Hf O O Hf Hf Hf O O Hf O O O Hf Hf O O O O Hf O Hf Hf O Hf O Hf O Hf O O Hf Hf O O O Hf O O O Hf O O O O O O O O Sn Sc Sc Sn O Sn O O Sn O Sn Sn O O O", "tags": "01100111000100001100110111110001100100111000001010010110000111100011001111121122222111212221111211212221112211212222112211212122112221122211121211111111111111111111111", "positions_angstrom": [[9.02, 7.674, 6.013], [4.47, 9.544, 16.232], [9.133, 7.616, 13.804], [6.569, 7.898, 8.623], [5.704, 0.952, 7.665], [-0.032, 5.717, 14.948], [6.583, 6.472, 12.841], [2.594, 1.742, 9.598], [7.184, 9.766, 6.076], [5.627, 4.313, 5.447], [6.888, 3.154, 7.332], [1.082, 3.052, 11.158], [9.786, 10.264, 5.973], [10.114, 6.482, 6.351], [3.222, 9.884, 6.294], [6.782, 3.162, 5.704], [1.784, 0.66, 11.84], [1.55, 7.343, 13.456], [4.653, 4.762, 6.713], [9.652, 3.538, 5.988], [5.636, 6.056, 10.342], [1.812, 9.503, 9.663], [3.261, 10.345, 7.846], [5.631, 2.565, 9.763], [5.374, 5.852, 11.934], [2.609, 8.089, 9.527], [0.29, 8.211, 15.629], [1.014, 0.514, 13.26], [9.175, 4.836, 8.61], [6.327, 1.685, 5.213], [5.993, 0.391, 6.141], [6.65, 10.011, 9.777], [0.19, 7.196, 14.321], [0.166, 2.249, 5.846], [3.303, 5.57, 6.288], [9.457, 3.966, 12.582], [5.41, 5.811, 7.679], [2.508, 6.942, 6.706], [4.199, 8.464, 9.601], [5.125, 1.748, 11.067], [7.704, 8.866, 9.296], [2.224, 7.022, 8.298], [3.272, 8.268, 6.213], [9.987, 6.098, 7.943], [8.67, 9.215, 6.504], [1.891, 0.118, 5.672], [8.406, 8.219, 10.621], [4.352, 3.371, 7.55], [4.453, 0.33, 10.688], [10.084, 5.055, 5.541], [0.534, 0.724, 6.376], [9.836, 4.55, 10.05], [1.067, 7.062, 5.994], [3.722, 2.493, 11.781], [5.514, 4.285, 12.359], [8.748, 9.251, 8.125], [8.274, 3.358, 5.132], [9.363, 3.619, 7.571], [5.638, 2.512, 8.138], [8.357, 0.839, 17.688], [5.231, 9.432, 10.412], [3.798, 6.153, 12.388], [0.059, 4.255, 11.465], [4.597, 10.316, 5.573], [0.81, 0.624, 8.005], [6.348, 6.304, 8.879], [2.238, 2.008, 11.141], [2.208, 6.528, 12.196], [2.168, 0.381, 8.895], [7.698, 5.417, 8.874], [5.656, 8.715, 11.784], [1.126, 5.361, 11.979], [-0.139, 7.407, 18.027], [0.445, 1.947, 13.702], [6.815, 8.586, 19.63], [1.635, 0.453, 22.957], [1.527, -0.278, 19.378], [-0.062, 5.885, 19.386], [3.384, 6.851, 23.389], [3.384, 9.658, 23.33], [6.883, 9.66, 23.337], [6.886, 1.602, 23.388], [3.384, 4.409, 23.335], [3.342, 8.346, 16.012], [6.886, 0.664, 19.737], [3.288, 5.858, 19.477], [8.624, 4.456, 21.381], [5.085, 2.194, 14.761], [8.633, 7.177, 21.573], [8.633, 0.455, 22.96], [5.133, 9.704, 21.376], [8.793, 6.09, 17.43], [8.479, 3.344, 17.805], [5.177, 10.029, 19.339], [1.52, 8.866, 17.849], [1.634, 5.703, 22.962], [2.803, 4.325, 14.487], [5.039, 6.313, 17.79], [8.623, 9.704, 21.375], [5.174, 3.421, 17.82], [6.882, 4.411, 23.343], [5.133, 4.455, 21.38], [5.135, 0.454, 22.961], [7.549, 9.689, 13.579], [5.124, 4.805, 19.244], [3.481, 8.551, 19.653], [3.384, 1.599, 23.387], [-0.115, 3.04, 21.861], [10.093, 1.945, 17.728], [1.682, 4.655, 19.213], [1.632, 4.451, 21.379], [6.867, 3.4, 19.812], [3.386, 8.289, 21.858], [1.635, 1.925, 21.57], [5.134, 7.176, 21.576], [1.632, 9.7, 21.374], [3.356, 7.35, 18.027], [8.707, 4.733, 19.198], [-0.118, 9.659, 23.327], [-0.115, 6.851, 23.387], [3.395, 0.251, 16.587], [-0.294, 0.617, 19.448], [-0.115, 8.288, 21.857], [-0.147, 8.568, 19.72], [6.884, 3.045, 21.864], [8.535, 9.957, 19.262], [6.886, 6.853, 23.39], [3.385, 3.04, 21.861], [-0.02, 3.312, 19.473], [6.846, 2.132, 18.271], [-0.114, 1.6, 23.386], [8.633, 5.706, 22.964], [5.137, 1.927, 21.575], [6.978, 5.828, 19.266], [6.931, 7.308, 17.8], [5.135, 5.704, 22.965], [8.634, 1.928, 21.573], [-0.117, 4.41, 23.332], [8.208, 1.29, 14.726], [3.49, 2.022, 18.017], [3.353, 3.282, 19.737], [1.634, 7.174, 21.572], [3.396, 0.611, 19.523], [6.884, 8.294, 21.861], [7.863, 4.09, 14.901], [5.294, 0.94, 17.828], [2.152, -0.078, 14.233], [6.22, 1.561, 12.212], [1.538, 1.222, 17.905], [1.614, 6.238, 17.457], [5.197, 8.874, 17.572], [6.92, 7.152, 15.866], [7.491, 8.133, 12.376], [1.473, 4.565, 15.905], [8.269, 5.912, 15.292], [4.278, 3.514, 13.625], [5.519, 9.9, 15.11], [1.69, 9.776, 16.019], [-0.136, 0.222, 16.147], [0.008, 3.155, 16.06], [9.173, 9.882, 14.762], [8.664, 8.616, 17.718], [6.348, 0.839, 14.058], [9.377, 2.996, 14.342], [-0.208, 9.959, 13.16], [2.143, 7.374, 10.865], [2.267, 3.699, 17.498]]}, "run_times": ["melt and quench of 2 cells with the learned potential PET-MAD, 64 runs (167 atoms): 2,119 to 5,516 s each on 4 vCPUs (AMD EPYC, Intel Xeon).", "r²SCAN relaxation, 127 runs (167 atoms): 116 to 1,240 s each on 16 vCPUs (AMD EPYC, Intel Xeon).", "HSE06 single point, 4 runs (167 atoms): 439 to 842 s each on 16 vCPUs (AMD EPYC, Intel Xeon)."]}